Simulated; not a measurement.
{"formula": "MnPd4Au3", "space_group": "I4/mmm", "property": "magnetic ground state among collinear orders", "method": {"name": "r²SCAN", "program": "dft", "known_error": "On metals of V to Ni other than oxides and halides in our tests, it told rightly whether a magnet has a net moment or is an antiferromagnet in 82 of 96, made strong magnets' net moments 14% too large on average, and gave moments to 13 of 22 that have no magnetic order. Its competing phases and elements may have used any of our builds. Put on one zero, their energies agreed within 0.13 meV per atom in nine of ten, but about one magnetic run in fifty ended in another state."}, "notes": ["The moments are spins alone, and a site's is that within a sphere whose radius is about 0.4 of its atom's shortest bond.", "A label such as Au1 counts that element's sites, in the structure's order.", "The values with spin–orbit coupling rest on a further run, with no atom moved and the spins started along c. All the others leave it out.", "The polarisation is averaged over about 0.1 eV.", "Moments that are too large can reverse the polarisation's sign, as they do in iron.", "In our tests r²SCAN made most magnetic metals' net moments too large, a few by over half. A weak moment can be several times too large, and even a large one may not be real."], "caution": "Some of these results are doubtful; see the notes after them.", "values": {"magnetic_order": "ferromagnetic", "kind_of_order_is_decided_in_this_method": false, "net_moment_μB_per_formula_unit": 4.75, "magnetisation_T": 0.44, "site_moments_μB": {"Mn": 4.24, "Pd": 0.1, "Au1": 0.05}, "spin_polarisation_at_fermi_level_percent": 1, "with_spin_orbit": {"sizes_of_spin_moments_μB": {"Mn": 4.25}, "net_spin_moment_μB_per_formula_unit": 4.82}, "without_it_on_the_same_k_points": {"sizes_of_spin_moments_μB": {"Mn": 4.25}, "net_spin_moment_μB_per_formula_unit": 4.84}, "list_of_orders": [{"order": "spins opposed in half of the Mn–Mn pairs at 4.04 Å and half at 8.28 Å", "energy_meV_per_magnetic_atom": -4.6}, {"order": "parallel spins", "energy_meV_per_magnetic_atom": 0}, {"order": "spins opposed in none of the Mn–Mn pairs at 4.04 Å and all at 8.28 Å", "energy_meV_per_magnetic_atom": 6.3}, {"order": "spins opposed in 3/4 of the Mn–Mn pairs at 4.04 Å and half at 8.28 Å", "energy_meV_per_magnetic_atom": 9.3}, {"order": "spins opposed in all of the Mn–Mn pairs at 4.04 Å and half at 8.28 Å", "energy_meV_per_magnetic_atom": 31}]}, "structure": {"cell": {"a": 4.048, "c": 15.467}, "sites": [["Mn", "2a", 0, 0, 0], ["Pd", "8g", 0, 0.5, 0.1213], ["Au", "2b", 0, 0, 0.5], ["Au", "4e", 0, 0, 0.2511]], "relaxed_in": "r²SCAN", "starting_structure": "a calculated one from the Alexandria database"}, "ground_state": {"method": "r²SCAN", "program": "dft", "energy_above_hull_meV_per_atom": 6}, "notes_on_the_results": {"notes": ["By their coarse meshes of k-points, the list's energies can be several meV off.", "The magnetic order is undecided, since the lowest states are too close to rank with confidence. One of them has opposed spins and no net moment, and the values are for another.", "No state is clearly lower than this one, of those found from five collinear starts. The list's distances and energies, per Mn, are from rougher runs with fewer k-points, on the structure relaxed from parallel spins. With the full k-points, and relaxed only where that promised a gain, the best other state lies 0.1 meV per Mn lower. That is so slight that parallel spins are shown by convention.", "By our own fit to the orders' energies, the couplings compete. So a non-collinear order, which this search leaves out, may be lower."]}}